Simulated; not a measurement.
{"formula": "Ca5AuZn2", "space_group": "I4/mcm", "property": "surface energy and work function", "of": {"face": "(1 1 0)", "terminations": ["Zn, with 2 Ca at 0.67 Å beneath it as cut", "Ca4Zn2, with Zn at 1.21 Å beneath it as cut"]}, "method": {"name": "r²SCAN on a slab", "program": "dft", "known_error": "In our r²SCAN tests, work functions were 0.2 eV too low on average and up to 0.7 (37 faces of 16 crystals), and five elements' mean surface energies within 21% of measurement; compounds' are untested."}, "notes": ["The surface stress is rough: in our test on one face of a metal, it went from 0.8 to 1.9 N/m with the mesh and the thickness.", "The cut breaks 21.1 Ca–Ca (3.67 to 4.16 Å), 11.7 Ca–Zn (3.04 to 3.28 Å), 4.7 Ca–Au (3.21 Å) and 1.2 Zn–Zn (2.43 Å) bonds per nm², for the two new faces together.", "The slab's two sides differ, so its energy and stress are their means, and any pair of numbers is in the order of the terminations.", "The slab is bare and stoichiometric. A learned potential (PET-OMat) chose its cut and starting positions, from which r²SCAN relaxed it, with its middle held. A reconstruction may have been missed, and no other thickness was tried.", "The values leave out spin–orbit coupling."], "values": {"mean_surface_energy_J_per_m2": 0.75, "work_function_eV": [3.18, 3.1], "mean_tensile_surface_stress_averaged_over_directions_N_per_m": 0.4, "outer_atoms_move_out_from_slab_middle_A": [{"Zn": -0.13}, {"Ca": -0.09, "Zn": -0.04}]}, "structure": {"cell": {"a": 7.557, "c": 15.951}, "sites": [["Ca", "4c", 0, 0, 0], ["Ca", "16l", 0.1761, 0.6761, 0.1499], ["Au", "4a", 0, 0, 0.25], ["Zn", "8h", 0.3863, 0.8863, 0]], "relaxed_in": "r²SCAN", "starting_structure": "a calculated one from the Alexandria database", "slab": {"atoms": 32, "thickness_A": 10.7, "surface_cell": {"a": 9.6, "b": 9.6, "gamma": 112.4}}}, "ground_state": {"method": "r²SCAN", "program": "dft", "energy_above_hull_meV_per_atom": 14, "magnetic_order": "none"}, "notes_on_the_results": {"notes": ["Another cut of this face gives 0.73 J/m², as the mean of its two sides.", "Another cut of this face gives 0.75 J/m²."]}, "run_times": {"this_property": ["The learned potential PET-OMat, first guess at the structure, which DFT may not use (16 atoms): 7 s on 4 vCPUs (AMD EPYC).", "The learned potential PET-OMat, screening and relaxations of candidate slabs, 3 runs (at most 112 atoms): from 66 s (1 face) to 4.9 min (13 faces) on 16 vCPUs (AMD EPYC), summing to 7.4 min.", "r²SCAN relaxation in a fixed cell, 7 runs (cell with vacuum): from 33 s (32 atoms, 16 k-points, 4 steps) to 8.5 min (64 atoms, 12 k-points, 8 steps) on 16 vCPUs, summing to 19 min.", "r²SCAN single point, 11 runs: from 33 s (32 atoms, 36 k-points, cell with vacuum) to 3.2 min (16 atoms, 480 k-points) on 16 vCPUs, summing to 17 min.", "Together these used 11 vCPU-hours.", "These runs were for 7 cuts of its faces together."]}}